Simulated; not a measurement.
{"formula": "Y2SnF8", "space_group": "C2/m", "property": "effective masses", "method": {"name": "r²SCAN without spin–orbit coupling or phonons, as the bare bands' conductivity masses, averaged over each edge's carriers at 300 K", "program": "The DFT code and BoltzTraP2 26.3.1", "known_error": "We have no test on bands as narrow as its holes', whose masses depend strongly on the functional, and whose real carriers often hop as small polarons, while in our tests the electrons' masses of 12 semiconductors were 8% off HSE06's."}, "notes": ["A carrier's mass is the harmonic mean over directions.", "The distance to the next band is the least at one k-point, among the states within 0.1 eV of the edge.", "Spin–orbit coupling on its heavy atoms can change the masses markedly.", "Coordinates of k are in the reciprocal axes of the conventional cell.", "The remaining notes are on the crystal's structure and ground state.", "The gap of a halide in r²SCAN is typically 25 to 35% too narrow, by our tests."], "structure": {"cell": {"a": 6.895, "b": 10.223, "c": 4.235, "beta": 102.14}, "sites": [["Y", "4g", 0, 0.3207, 0], ["Sn", "2c", 0, 0, 0.5], ["F", "4h", 0, 0.246, 0.5], ["F", "4i", 0.3792, 0, 0.7074], ["F", "8j", 0.191, 0.1364, 0.0766]], "relaxed_in": "r²SCAN", "starting_structure": "a calculated one from the Alexandria database"}, "values": {"electron_mass_mₑ": 1.2, "electron_masses_by_direction_mₑ": {"at 25° from [10−1]": 0.62, "at 3° from [101]": 2.2, "along b": 2.4}, "electron_density_of_states_mass_mₑ": 1.4, "effective_density_of_conduction_states_at_300_K_per_cm3": 4.2e+19, "conduction_bottom_at": "zone-boundary point k = (0, 0, 0.5)", "distance_to_the_next_conduction_band_eV": 1.35, "hole_mass_mₑ": 6.3, "hole_masses_by_direction_mₑ": {"along a": 4.7, "along b": 4.7, "normal to the ab plane": 20}, "hole_density_of_states_mass_mₑ": 11, "effective_density_of_valence_states_at_300_K_per_cm3": 8.7e+20, "valence_top_at": "near k = (0.04, 1, 0.18)", "distance_to_the_next_valence_band_eV": 1.19}, "ground_state": {"method": "r²SCAN", "program": "dft", "energy_above_hull_meV_per_atom": 66, "magnetic_order": "none"}, "run_times": {"this_property": ["r²SCAN single point with band energies, 2 runs (11 atoms, 80 k-points): 6 s (bands at 1 k-point) and 10 s (bands at 109 k-points) on 4 vCPUs (AMD EPYC).", "r²SCAN single point with band energies, 4 runs (11 atoms, 80 k-points): from 6 s (bands at 293 k-points) to 9 s (bands at 320 k-points) on 16 vCPUs, summing to 29 s.", "BoltzTraP2, band interpolation and Boltzmann transport (11 atoms, 2 bands, 616 irreducible k-points): 7 s on 4 vCPUs (AMD EPYC).", "Together these used 9.3 vCPU-minutes."]}}